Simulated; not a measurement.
{"formula": "InSb2Se", "space_group": "P2_1/m", "property": "Bader charges", "method": {"name": "r²SCAN+rVV10, with Bader's analysis of the density", "program": "our DFT code", "known_error": "In our tests on over 100 crystals, our DFT code's and VASP's mean charges of an element differed by 0.01 e in the median, and by about 0.3 e at most, in perchlorates, where our DFT code's match a calculation with all the electrons."}, "notes": ["Sites are numbered by element in the order of the structure's list, and are given only where an element's atoms differ by 0.05 e or more.", "A Bader charge is not an oxidation state: in a salt it's usually smaller, and in an alloy it also counts how the atoms share the space.", "Our own script averages the atoms' charges, and gives any maximum of the density on a bond between two like atoms of a non-metal or metalloid to those atoms.", "Electrons between the atoms, as in an electride, count as an atom's unless the density has a maximum there.", "The values leave out spin–orbit coupling."], "structure": {"cell": {"a": 6.293, "b": 4.081, "c": 9.205, "beta": 104.88}, "sites": [["In", "2e", 0.1354, 0.25, 0.3777], ["Sb", "2e", 0.4638, 0.25, 0.8871], ["Sb", "2e", 0.9169, 0.25, 0.8773], ["Se", "2e", 0.7203, 0.25, 0.4277]], "relaxed_in": "r²SCAN+rVV10", "starting_structure": "a calculated one from the Alexandria database"}, "values": {"mean_charges_e": {"In": 0.84, "Sb": -0.01, "Se": -0.82}, "charges_of_unlike_sites_e": {"Sb1": 0.09, "Sb2": -0.11}, "mean_basin_volumes_Å3": {"In": 21.6, "Sb": 30.7, "Se": 31.2}}, "ground_state": {"method": "r²SCAN+rVV10", "program": "our DFT code", "energy_above_hull_meV_per_atom": 71, "magnetic_order": "none"}, "run_times": {"this_property": ["Our DFT code, r²SCAN+rVV10 single point with Bader charges (8 atoms, 392 k-points): 14 s on 16 vCPUs (AMD EPYC)."]}}